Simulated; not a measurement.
{"formula": "YInSe3", "space_group": "R3m", "property": "one free layer's structure and bands, and the energy to peel it off the crystal", "method": {"name": "r²SCAN+rVV10", "program": "dft", "known_error": "In our tests its exfoliation energies lay within the wide scatter of measurements for three crystals and 35% under the one measurement for a fourth, the gaps of 11 monolayers were on average a fifth narrower than tunnelling spectra give on a substrate (which itself narrows them), and the ionisation energies of three dichalcogenides were within 0.15 eV of the usual values on a substrate, so that with the narrow gaps their affinities came out 0.4 to 0.6 eV too large, while wide-gap BN's ionisation energy was 1.5 eV too small."}, "notes": ["A layer's two faces differ, and the crystal's layers all point one way, so the free layer's energy includes that of the field across it, which the crystal lacks.", "The layer is polar, so its ionisation energies and affinities are for its lower face and then its upper one, by the heights in its structure.", "The layer's values leave out spin–orbit coupling.", "The shortest contact between the crystal's layers is Se–Se.", "The layer was relaxed with about 14 Å of vacuum between its images, keeping its symmetry, and wasn't tested for distortions or unstable vibrations. Its cell is converged to about 0.3% by its stress, with any steps made between relaxations in fixed cells.", "The space group and the ground state are the bulk crystal's, as are the sizes of the errors in the later notes, though their warnings about the method hold for the layer too."], "caution": "Some of these results are doubtful; see the notes after them.", "values": {"exfoliation_energy_meV_per_Å2": 24.0, "exfoliation_energy_meV_per_atom": 71, "layer_band_gap_eV": 0.76, "layer_gap_is_direct": true, "layer_valence_top_at": "Γ", "layer_conduction_bottom_at": "Γ", "layer_ionisation_energy_eV": [7.1, 5.11], "layer_electron_affinity_eV": [6.34, 4.35], "layer_step_in_vacuum_level_eV": 2.0, "layer_magnetic_order": "none", "layer_thickness_between_outermost_nuclei_Å": 6.76, "layer_strain_when_freed_percent": 0.0, "layer_spacing_in_the_crystal_Å": 9.7, "shortest_contact_between_layers_Å": 3.8}, "structure": {"free_layer": {"layer_group_in_its_standard_setting": "p3m1", "cell": {"a": 4.14, "b": 4.14, "gamma": 120.0}, "columns": ["element", "x", "y", "height_Å"], "atoms": [["Y", 0.0, 0.0, -2.026], ["In", 0.3333, 0.6667, 2.208], ["Se", 0.6667, 0.3333, -3.381], ["Se", 0.3333, 0.6667, -0.289], ["Se", 0.0, 0.0, 3.381]], "relaxed_in": "r²SCAN+rVV10"}, "bulk_crystal": {"cell": {"a": 4.14, "c": 29.108}, "sites": [["Y", "3a", 0, 0, 0], ["In", "3a", 0, 0, 0.4784], ["Se", "3a", 0, 0, 0.1835], ["Se", "3a", 0, 0, 0.3912], ["Se", "3a", 0, 0, 0.6182]], "relaxed_in": "r²SCAN+rVV10", "starting_structure": "a calculated one from the Alexandria database"}}, "ground_state": {"method": "r²SCAN+rVV10", "program": "dft", "energy_above_hull_meV_per_atom": 27, "magnetic_order": "none"}, "notes_on_the_results": {"notes": ["Where the edges lie is less sure than the gap, since other valleys may come close.", "The layer's gap in HSE06 isn't given, since that is set up only for a layer with a gap of its own whose two faces' vacuum levels differ by under 0.5 eV.", "The remaining notes are on the crystal's structure and ground state.", "At its size, the gap in r²SCAN+rVV10 is typically 20 to 40% too narrow, by our tests, and can be under half the real one."]}, "run_times": {"this_property": ["r²SCAN+rVV10 single point, 7 runs (5 atoms): from 6 s to 13 s (both of those: 108 k-points) on 4 vCPUs (AMD EPYC), summing to 62 s.", "r²SCAN+rVV10 relaxation in a fixed cell, 2 runs (5 atoms, 36 k-points, cell with vacuum): 10 s (5 steps) and 16 s (6 steps) on 4 vCPUs (AMD EPYC).", "r²SCAN+rVV10 single point with band energies, 2 runs (5 atoms, 64 k-points, cell with vacuum): 10 s (bands at 8 k-points) and 27 s (bands at 71 k-points) on 4 vCPUs (AMD EPYC).", "Together these used 8.3 vCPU-minutes."]}}